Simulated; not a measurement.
{"material": "amorphous SiO₂/largely crystalline HfO₂ with an oxide layer of 75% Lu and 25% W", "family": "dipole layers between amorphous silica and largely crystalline hafnia", "design": {"dopant": "W", "codopant": "Lu", "share": 75}, "added_cations_1e14_per_cm2": {"Lu": 5.44, "W": 1.81}, "method": "Learned potentials made this structure. NEP89 quenched the two films, and PET-MAD relaxed them, and then, with every mass set to 25 u, melted the middle of the stack at 5000 K, held it at 3200 K for 4.5 ps, cooled it to 1400 K in 9 ps and then to 100 K, and relaxed it. r²SCAN at 500 eV (PAW, Γ point, dipole correction) then relaxed it for up to 12 steps, towards 0.12 eV/Å. Atoms tagged 0 stayed where the potentials put them, and those tagged 2 moved as one body. The undoped stacks' and crystalline oxides' values were calculated beforehand in the DFT code, with the same PAW files. A threshold shift is the vacuum step of a blank, which is the same stack with a layer of HfO₂, less this stack's.", "check_against_measurements": "This method missed its check: for six elements, differences between mean shifts were 0.32 V off, where 0.25 was allowed and predicting no change gives 0.44. That supports a large change's direction, and not its size. The other quantities are unchecked. No measured shift was compared for Lu. No measured shift was compared for W.", "limits": "There is no silicon channel, gate metal or fixed charge, and the layer was put at the interface by hand. The potentials have no explicit long-range electrostatics. PET-MAD's energies favour large dipoles more than r²SCAN's do, so it probably exaggerates differences between layers. The slab's free faces can set its gap. The melt's height is fixed by an assumed volume for each oxide, which the added thickness mostly repeats.", "note": "This is one small glass. Its step scatters from glass to glass by 0.6 to 1.2 V, depending on the layer, so only the mean of many is a prediction. A state's shares are as the DFT code divides it among the atoms, and another division would give other shares.", "zero_of_the_shifts": "The blank only adds HfO₂ to HfO₂, which should shift nothing, yet its vacuum step lies 0.26 ± 0.05 V from that of the stack with no layer, for an unknown cause. So the zero of these shifts is unsure by about that much, and those from the blank were mostly more negative than the measured ones. This layer's mean shift is negative from the blank and positive from the stack with no layer, so the calculation doesn't show which way it moves a threshold.", "threshold_shift_of_all_cells_V": {"mean": -0.104, "standard_error": 0.07, "cells": 127, "mean_from_the_stack_with_no_layer": 0.164}, "r2SCAN": {"vacuum_step_hafnia_less_silica_eV": 0.727, "slab_gap_eV": 2.828, "highest_filled_state_shares": {"Si": 0.0, "O": 0.95, "Hf": 0.04, "Lu": 0.01, "W": 0.0}, "lowest_empty_state_shares": {"Si": 0.17, "O": 0.57, "Hf": 0.0, "Lu": 0.25, "W": 0.0}, "threshold_shift_V": -2.506, "largest_force_left_eV_per_angstrom": 0.098, "dopants": {"Lu": {"effective_coordination_number": 4.73, "oxygen_bond_angstrom": 2.173, "share_of_its_oxygens_on_Si": 0.46, "share_of_its_oxygens_on_Hf": 0.54}, "W": {"effective_coordination_number": 3.97, "oxygen_bond_angstrom": 1.789, "share_of_its_oxygens_on_Si": 0.12, "share_of_its_oxygens_on_Hf": 0.62}}, "Si_O_Si_bridges": 43, "oxygens_on_one_Si": 10, "O_O_bonds": 0}, "structure_from_the_learned_potentials": {"cell_angstrom": [10.5, 10.5, 30.0], "elements": "Si O O Si O O O O O O O O O O Si O O O O Si O Si O Si O O O Si O O Si O Si Si O O O O O Si O O Si Si Si Si Si O O O O O O Si Si O O O Si Si Si Si O O O O O O Si Si O O O O O Hf O O Hf Hf O O O Hf Hf O Hf O Hf O O Hf O O O O O O O O O O Hf Hf O Hf O Hf Hf Hf O O Hf O O O O O O O O Hf O O O O O O Hf O O Hf O Hf Hf O Hf O Hf Hf Hf O O O Lu W Lu O O O O O O O Lu O W O O Lu O O O Lu O O Lu", "tags": "01100000110010110111111101010010011001101110101111100110110000110000011012222112121222122211122222122121112111112111221112112121122211112221212211111111111111111111111", "positions_angstrom": [[5.218, 5.362, 8.207], [1.537, 6.432, 11.851], [8.156, 3.768, 9.591], [4.324, 3.213, 6.318], [1.137, 1.319, 6.134], [6.629, 0.207, 6.336], [0.399, 10.289, 8.288], [4.559, 6.758, 7.648], [1.772, 5.47, 9.358], [8.71, 1.057, 13.504], [2.836, 3.386, 5.676], [2.194, 7.564, 6.864], [0.951, 8.176, 10.133], [7.838, 1.337, 8.454], [1.65, 3.78, 9.364], [9.816, 6.066, 10.269], [4.456, 1.588, 6.447], [8.955, 9.064, 9.771], [6.662, 7.122, 11.179], [3.491, 0.423, 13.543], [5.278, 5.37, 9.782], [4.189, 10.029, 9.634], [2.981, 0.372, 10.258], [6.144, 3.148, 12.137], [0.028, 6.51, 5.715], [3.498, 0.31, 15.127], [10.154, 7.907, 7.869], [0.971, 6.486, 10.366], [5.563, 3.87, 5.442], [4.366, 4.037, 7.74], [7.695, 1.838, 14.507], [4.326, 9.26, 6.495], [7.028, 4.199, 6.144], [9.444, 4.692, 9.286], [5.502, 8.57, 13.478], [3.38, 8.829, 8.86], [7.637, 2.713, 6.352], [5.112, 9.434, 10.836], [4.564, 3.004, 12.171], [1.472, 2.885, 6.412], [2.509, 4.294, 12.947], [7.379, 9.839, 12.042], [5.703, 9.648, 12.336], [0.607, 7.782, 6.546], [2.794, 5.902, 12.821], [0.201, 0.11, 6.667], [8.75, 0.301, 12.094], [6.486, 4.71, 11.972], [8.947, 1.34, 10.844], [2.782, 9.526, 13.058], [5.003, 0.526, 12.914], [1.792, 2.91, 8.004], [9.182, 0.542, 6.355], [5.63, 5.908, 11.272], [7.897, 2.151, 9.871], [9.522, 5.233, 7.765], [6.602, 2.228, 10.86], [2.49, 3.162, 10.573], [10.381, 8.952, 9.101], [7.81, 1.194, 6.852], [5.103, 0.162, 6.888], [3.623, 8.076, 7.434], [0.081, 3.634, 9.718], [6.811, 2.782, 13.563], [5.194, 0.178, 8.496], [0.514, 9.245, 5.831], [6.644, 5.122, 7.439], [0.252, 3.848, 5.939], [9.777, 5.136, 6.178], [2.984, 3.016, 12.108], [8.822, 2.508, 15.539], [8.309, 4.967, 5.456], [0.218, 1.982, 20.649], [5.47, 8.513, 22.733], [5.471, 5.794, 22.549], [1.973, 7.049, 24.131], [1.972, 5.795, 22.549], [9.966, 9.733, 12.124], [8.932, 6.086, 20.402], [5.468, 1.793, 24.122], [0.293, 9.944, 20.859], [3.718, 0.5, 24.487], [3.647, 9.903, 20.859], [7.219, 9.631, 23.019], [0.22, 4.386, 23.037], [1.967, 3.268, 22.74], [2.146, 0.473, 16.935], [7.217, 2.941, 24.556], [8.967, 1.793, 24.125], [8.97, 3.272, 22.744], [1.988, 4.469, 18.997], [1.996, 5.99, 20.407], [7.284, 1.97, 20.719], [7.219, 8.195, 24.553], [1.963, 0.545, 22.536], [8.974, 5.8, 22.555], [8.967, 0.546, 22.536], [1.972, 8.515, 22.733], [7.058, 7.118, 20.472], [0.218, 2.94, 24.558], [5.468, 0.542, 22.535], [3.697, 9.17, 16.975], [3.72, 4.383, 23.029], [3.528, 3.166, 18.643], [0.154, 4.136, 17.09], [5.381, 5.835, 20.475], [3.722, 8.197, 24.552], [1.957, 0.78, 20.417], [7.268, 3.328, 19.168], [0.179, 3.447, 19.189], [3.809, 7.17, 20.575], [3.679, 4.674, 20.959], [5.471, 7.047, 24.132], [3.787, 1.891, 20.232], [1.638, 1.959, 18.541], [7.247, 9.902, 20.841], [7.217, 0.499, 24.492], [3.723, 5.752, 24.504], [5.35, 4.271, 19.053], [3.796, 1.67, 17.33], [8.984, 9.982, 19.003], [3.721, 9.632, 23.015], [7.165, 4.61, 20.876], [0.24, 4.632, 20.88], [7.221, 5.752, 24.509], [5.409, 9.658, 19.028], [8.971, 8.518, 22.741], [2.098, 9.985, 18.836], [9.015, 0.844, 20.482], [5.47, 3.268, 22.738], [0.228, 5.753, 24.512], [1.967, 1.793, 24.124], [8.934, 4.569, 19.064], [5.544, 0.718, 20.376], [3.617, 8.571, 19.093], [8.984, 2.067, 18.626], [0.222, 9.634, 23.017], [0.215, 0.499, 24.492], [8.973, 7.05, 24.137], [7.365, 8.67, 19.094], [7.22, 4.386, 23.034], [6.141, 1.633, 18.547], [3.718, 2.941, 24.553], [0.225, 8.196, 24.551], [4.042, 8.143, 14.948], [0.037, 3.283, 15.566], [0.253, 8.573, 19.092], [0.159, 4.37, 14.252], [6.902, 4.514, 17.082], [7.224, 9.43, 17.212], [3.968, 4.472, 16.928], [5.31, 6.838, 18.453], [4.191, 6.131, 11.987], [5.351, 6.593, 15.745], [1.58, 10.084, 11.541], [2.021, 7.332, 18.789], [5.417, 5.489, 17.137], [8.936, 7.407, 18.799], [0.269, 10.23, 16.831], [5.432, 0.242, 16.989], [6.929, 0.94, 15.557], [0.22, 7.101, 20.646], [1.299, 2.019, 15.584], [8.477, 7.941, 11.369], [2.791, 6.701, 14.172], [2.498, 1.563, 12.766], [8.781, 0.42, 17.082]]}, "structure_after_r2SCAN": {"cell_angstrom": [10.5, 10.5, 30.0], "elements": "Si O O Si O O O O O O O O O O Si O O O O Si O Si O Si O O O Si O O Si O Si Si O O O O O Si O O Si Si Si Si Si O O O O O O Si Si O O O Si Si Si Si O O O O O O Si Si O O O O O Hf O O Hf Hf O O O Hf Hf O Hf O Hf O O Hf O O O O O O O O O O Hf Hf O Hf O Hf Hf Hf O O Hf O O O O O O O O Hf O O O O O O Hf O O Hf O Hf Hf O Hf O Hf Hf Hf O O O Lu W Lu O O O O O O O Lu O W O O Lu O O O Lu O O Lu", "tags": "01100000110010110111111101010010011001101110101111100110110000110000011012222112121222122211122222122121112111112111221112112121122211112221212211111111111111111111111", "positions_angstrom": [[5.218, 5.362, 8.207], [1.648, 6.473, 11.786], [8.22, 3.766, 9.564], [4.324, 3.213, 6.318], [1.137, 1.319, 6.134], [6.629, 0.207, 6.336], [0.399, 10.289, 8.288], [4.559, 6.758, 7.648], [1.812, 5.504, 9.294], [8.798, 1.141, 13.426], [2.836, 3.386, 5.676], [2.194, 7.564, 6.864], [0.972, 8.192, 10.1], [7.838, 1.337, 8.454], [1.707, 3.817, 9.35], [9.886, 6.071, 10.259], [4.456, 1.588, 6.447], [8.965, 9.052, 9.783], [6.736, 7.179, 11.123], [3.65, 0.558, 13.52], [5.291, 5.398, 9.776], [4.2, 10.023, 9.632], [3.002, 0.377, 10.249], [6.25, 3.225, 12.106], [0.028, 6.51, 5.715], [3.737, 0.553, 15.092], [10.154, 7.907, 7.869], [1.034, 6.521, 10.33], [5.563, 3.87, 5.442], [4.366, 4.037, 7.74], [7.838, 1.963, 14.457], [4.326, 9.26, 6.495], [7.028, 4.199, 6.144], [9.501, 4.704, 9.295], [5.57, 8.652, 13.441], [3.38, 8.829, 8.86], [7.637, 2.713, 6.352], [5.155, 9.43, 10.801], [4.669, 3.117, 12.148], [1.472, 2.885, 6.412], [2.605, 4.376, 12.926], [7.446, 9.879, 11.994], [5.775, 9.7, 12.282], [0.607, 7.782, 6.546], [2.878, 5.982, 12.802], [0.201, 0.11, 6.667], [8.81, 0.334, 12.055], [6.609, 4.778, 11.887], [9.03, 1.346, 10.786], [2.883, 9.658, 13.112], [5.116, 0.618, 12.788], [1.792, 2.91, 8.004], [9.182, 0.542, 6.355], [5.706, 5.967, 11.245], [7.95, 2.16, 9.857], [9.522, 5.233, 7.765], [6.675, 2.252, 10.856], [2.596, 3.231, 10.536], [10.381, 8.952, 9.101], [7.81, 1.194, 6.852], [5.103, 0.162, 6.888], [3.623, 8.076, 7.434], [0.148, 3.66, 9.739], [6.949, 2.907, 13.517], [5.194, 0.178, 8.496], [0.514, 9.245, 5.831], [6.644, 5.122, 7.439], [0.252, 3.848, 5.939], [9.777, 5.136, 6.178], [3.093, 3.116, 12.079], [8.995, 2.626, 15.434], [8.309, 4.967, 5.456], [0.304, 2.142, 20.564], [5.554, 8.675, 22.637], [5.556, 5.956, 22.453], [2.058, 7.21, 24.035], [2.057, 5.957, 22.453], [10.022, 9.761, 12.102], [9.012, 6.229, 20.315], [5.552, 1.955, 24.026], [0.377, 10.105, 20.763], [3.803, 0.662, 24.391], [3.722, 10.052, 20.759], [7.304, 9.793, 22.923], [0.305, 4.548, 22.941], [2.052, 3.43, 22.644], [2.238, 0.677, 16.886], [7.301, 3.102, 24.46], [9.051, 1.955, 24.029], [9.054, 3.433, 22.648], [2.055, 4.63, 18.912], [2.083, 6.144, 20.324], [7.374, 2.132, 20.646], [7.303, 8.357, 24.457], [2.048, 0.706, 22.44], [9.058, 5.961, 22.459], [9.051, 0.708, 22.44], [2.056, 8.677, 22.637], [7.134, 7.277, 20.375], [0.302, 3.102, 24.462], [5.553, 0.704, 22.439], [3.763, 9.318, 16.881], [3.804, 4.545, 22.933], [3.61, 3.352, 18.594], [0.252, 4.322, 16.994], [5.474, 5.993, 20.382], [3.806, 8.358, 24.456], [2.038, 0.938, 20.338], [7.36, 3.468, 19.097], [0.256, 3.603, 19.105], [3.906, 7.327, 20.486], [3.771, 4.813, 20.831], [5.555, 7.209, 24.036], [3.88, 2.035, 20.142], [1.711, 2.123, 18.446], [7.337, 10.06, 20.736], [7.301, 0.66, 24.396], [3.808, 5.914, 24.408], [5.461, 4.423, 18.936], [3.897, 1.824, 17.311], [9.08, 10.124, 18.906], [3.805, 9.793, 22.919], [7.252, 4.77, 20.778], [0.311, 4.791, 20.782], [7.305, 5.914, 24.413], [5.489, 9.805, 18.931], [9.055, 8.68, 22.645], [2.166, 10.145, 18.739], [9.108, 0.99, 20.398], [5.555, 3.429, 22.642], [0.312, 5.914, 24.416], [2.051, 1.955, 24.028], [9.011, 4.718, 18.963], [5.639, 0.867, 20.292], [3.698, 8.732, 19.024], [9.081, 2.216, 18.542], [0.306, 9.795, 22.921], [0.3, 0.66, 24.396], [9.057, 7.212, 24.041], [7.451, 8.815, 19.002], [7.304, 4.547, 22.938], [6.276, 1.759, 18.459], [3.802, 3.103, 24.457], [0.309, 8.358, 24.455], [4.082, 8.261, 14.926], [0.177, 3.478, 15.469], [0.335, 8.705, 19.027], [0.226, 4.573, 14.144], [6.976, 4.657, 16.923], [7.315, 9.558, 17.114], [4.026, 4.609, 16.85], [5.393, 6.965, 18.341], [4.294, 6.2, 11.995], [5.391, 6.703, 15.624], [1.631, 10.219, 11.63], [2.116, 7.482, 18.708], [5.49, 5.612, 17.038], [9.016, 7.546, 18.705], [0.359, 10.485, 16.663], [5.516, 0.396, 16.914], [7.047, 1.085, 15.492], [0.302, 7.252, 20.561], [1.471, 2.249, 15.455], [8.56, 7.951, 11.427], [2.818, 6.812, 14.128], [2.618, 1.659, 12.72], [8.863, 0.577, 17.016]]}, "run_times": ["melt and quench of 2 cells with the learned potential PET-MAD, 64 runs (167 atoms): 3,317 to 6,830 s each on 4 vCPUs (AMD EPYC).", "r²SCAN relaxation, 128 runs (167 atoms): 148 to 882 s each on 16 vCPUs (AMD EPYC, Intel Xeon).", "HSE06 single point, 4 runs (167 atoms): 535 to 853 s each on 16 vCPUs (AMD EPYC, Intel Xeon)."]}